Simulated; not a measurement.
{"formula": "BaSbO2Cl", "space_group": "Cmcm", "property": "point defect", "of": {"defect": "Ba on Sb's site"}, "method": {"name": "r²SCAN supercell at one k-point, searched from several starting structures in PBEsol, relaxed in VASP, given its energies by single points in our DFT code, corrected for its size, and set against HSE06's band edges", "program": "VASP 6.6.1 for the supercells' structures, with our DFT code for their energies, our DFT code for the band edges and the permittivity, and pydefect 0.10.1 for the correction", "known_error": "This sort of defect wasn't checked systematically, but donors' levels deeper than 0.1 eV were 0.4 eV from measured ones on average, and anion vacancies' 0.6 eV, and localised holes were up to 0.8 eV too deep; formation energies were 0.5 eV off for Schottky and Frenkel pairs, nearly all in halides, and a like calculation of neutral oxygen vacancies was 0.8 eV off. All those tests but the oxygen vacancies' had VASP's energies for the supercells, and not our DFT code's. The cells weren't relaxed again in our DFT code, which would usually change the energies only slightly."}, "notes": ["Charges from +1 to −1 were calculated, in a supercell of 60 atoms whose images lie 11.1 Å apart. There, at one mean-value k-point, away from Γ, VASP relaxed seven defect structures with PBEsol, and then, with r²SCAN, the best at each charge that the defect held. A relaxation stops, often at its first step in the second functional, once it is predicted to gain under 4 meV more in the first or 8 meV in the second, and that gain is counted. One that runs out of steps may have up to 50 meV left. The size correction (after Kumagai and Oba) uses a static permittivity of 9.1 to 12.3 by axis.", "The remaining notes are on the crystal's structure and ground state.", "The gap in r²SCAN is typically 20 to 30% too narrow, by our tests."], "caution": "Some of these results are doubtful; see the notes after them.", "values": {"host_band_gap_eV": 3.98, "stable_charges": [0, -1], "further_charges_may_be_stable": true, "transition_levels": [{"charges": "0/-1", "above_valence_band_eV": 1.31, "below_conduction_band_eV": 2.67, "kind": "hole localised at the defect"}], "formation_energy_with_fermi_level_at_valence_band_top_eV": {"0": 1.61, "-1": 2.92}, "formation_energy_with_fermi_level_in_mid_gap_eV": 0.93, "growth_for_these_energies": {"favours_the_defect": "most", "chemical_potentials_from_elements_at_0_K_eV": {"Ba": -4.06, "Sb": -0.55}, "in_equilibrium_with": ["solid BaSb₂O₆ from the Materials Project", "solid Ba₃SbO₃Cl₃ (structure by analogy)", "solid Ba₂Sb₂O₅ from the Materials Project"]}, "opposite_growth": {"chemical_potentials_from_elements_at_0_K_eV": {"Ba": -5.05, "Sb": 0.0}, "in_equilibrium_with": ["elemental Sb", "solid BaCl₂ from the Materials Project", "solid Sb₂O₃ from the Materials Project"], "adds_to_formation_energy_eV": 1.54}, "unpaired_electrons": {"0": 1, "-1": 0}}, "structure": {"cell": {"a": 5.88, "b": 12.924, "c": 5.544}, "sites": [["Ba", "4c", 0, 0.1278, 0.25], ["Sb", "4c", 0, 0.4311, 0.25], ["O", "8e", 0.2837, 0, 0], ["Cl", "4c", 0, 0.7518, 0.25]], "relaxed_in": "r²SCAN", "starting_structure": "a measured one from the Crystallography Open Database"}, "ground_state": {"method": "r²SCAN", "program": "our DFT code", "energy_above_hull_meV_per_atom": 0, "magnetic_order": "none"}, "notes_on_the_results": {"notes": ["Aligned by the mean electrostatic potential, HSE06's valence-band top lies 0.44 eV below r²SCAN's, and its conduction-band bottom 0.23 eV above r²SCAN's, whose gap is 3.31 eV with the supercell's settings. These values leave out spin–orbit coupling, which narrows the ground state's gap by 0.02 eV. Unless it is said below, a deep level stays put while those edges move, so its depth changes by that edge's shift.", "The formation energies and levels are from single points in our DFT code with r²SCAN, at the same k-point, on the structures that VASP relaxed: the perfect cell's and the defect's at charges of +1, 0 and −1, and also as the trapped hole distorts it. The elements' energies are our DFT code's too, as the chemical potentials are. The structures, the spins, the orbitals that decide which states count and the relaxation that follows a capture are VASP's. So are r²SCAN's own gap and band edges above, and the energy by which the perfect crystal traps a carrier, which therefore compares only roughly with the energies here.", "At the level (0/−1) the hole is localised on and around one Sb (one with 4 O neighbours). Its energy is taken from the orbital that it empties, in the distorted cell with that orbital filled, since r²SCAN would spread it out, and moves with the valence-band top from r²SCAN to HSE06. In our tests holes that spread this far over their neighbours came out 0.2 to 0.3 eV too deep in a cell of the usual size. It isn't known whether the defect can turn positive, since no starting structure put a second hole into the first one's distortion.", "At a charge of −1, it has 4 O at 2.56 Å and 4 Cl at 3.30 to 3.34 Å, where Sb had 4 O at 2.08 Å, and lies 0.5 Å off the site. At a charge of 0 the defect has the localised hole. 35% of its orbital is on one Sb, with 51% in all on four O nearby. The Sb's 4 bonds to O, of 2.01 to 2.13 Å, shorten by between 0.06 and 0.10 Å. The Sb moves 0.20 Å relative to those neighbours.", "The following capture's numbers are only for information, and aren't settled, since the carrier is loosely trapped, and in GaN such a one's emission came out 0.8 eV too low. At a charge of 0 the defect can capture an electron from the conduction-band bottom, which frees 2.67 eV. The atoms then move, by 3.3 amu^½ Å in mass-weighted distance, and give 0.94 eV to phonons, so the emission peaks at 1.73 eV. Of that relaxation, 0.28 eV is the correction for the cell's size, mostly for the ions' polarisation beyond it. The motion and its forces are only those within the cell. By the forces that set off that motion, the phonons' mean energy is 57 meV, and so the Huang–Rhys factor is 16. That makes the band 0.54 eV wide at half its height in the cold, and 0.61 eV at 300 K. The two states' parabolas cross 0.80 eV up, which is the classical barrier to capture without light. Any error in HSE06's gap passes into these energies.", "By this method a hole also traps itself in the perfect crystal, by 0.46 eV, so no more than the rest of its depth binds it to the defect.", "Cl₂ and O₂ are taken as no richer than at 1000 K and 1 bar, and all else is at 0 K. With the Fermi level less than 1.06 eV below the conduction-band bottom its energy is below zero, so it would form until it had pushed the Fermi level back. The supercell's shape and volume were held, and the strain around this Ba reaches its images, so the formation energies may be too high or too low.", "Only the nearest neighbours are listed, so longer bonds may be left out. HSE06 often makes so wide a gap too narrow, by a few tenths of an eV or, in the widest, by over 2 eV, so levels may lie further from one edge or both than is given, and one just inside the true gap may be missed. The edges' error also passes into the formation energies of charged states, and of those with a shallow or localised carrier."]}, "run_times": {"this_property": ["Our DFT code, r²SCAN single point (10 atoms, 48 k-points): 7 s on 4 vCPUs (AMD EPYC).", "Our DFT code, HSE06 single point with band energies (10 atoms, 36 k-points, bands at 3 k-points): 43 s on 16 vCPUs (AMD EPYC).", "Our DFT code, r²SCAN single point with band energies (10 atoms, 90 k-points, bands at 4 k-points): 10 s on 4 vCPUs (AMD EPYC).", "Our DFT code, r²SCAN DFPT Γ-point phonons, permittivity and Born charges with their ground state (10 atoms, 48 k-points, further k-points of its own for the field's response): 26 s on 16 vCPUs (AMD EPYC).", "pydefect, finite-size charge corrections, 13 runs: 2 to 4 s each on 4 vCPUs, summing to 35 s.", "Our DFT code, r²SCAN single point, 5 runs (60 atoms, 1 k-point): from 42 s (charged cell) to 95 s (spin-polarised) on 4 vCPUs (Intel Xeon), summing to 5.2 min.", "Our DFT code, r²SCAN single point with band energies (10 atoms, 90 k-points, bands at 16 k-points): 23 s on 4 vCPUs (Intel Xeon).", "Its runs, timed or not, include those on the perfect crystal, and any on an element, but not those behind its hull of competing phases."]}}